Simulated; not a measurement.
{"formula": "C12H14N2O3S3", "space_group": "P-1", "property": "relaxed structure and formation energy", "method": {"name": "r²SCAN+rVV10", "program": "dft", "known_error": "On molecular and organic crystals with hydrogen in our tests, none with a Hubbard U, it put 14 formation energies 0.1 eV per atom below their measured enthalpies, and made volumes 5% too small, on average. Its competing phases and elements may have used any of our builds. Put on one zero, their energies agreed within 0.13 meV per atom in nine of ten, but about one magnetic run in fifty ended in another state."}, "notes": ["The hull is built from a list of measured and predicted phases of these elements, in the same method. Most of those were relaxed by a learned potential and then loosely by DFT, which in a few left the potential's cell as it was.", "The formation energy leaves out zero-point energy, which matters with so much hydrogen.", "The cohesive energy is relative to free atoms, and not to free molecules.", "An organic compound can lie far above the hull and still keep, since its bonds change only over high barriers.", "The groups are judged by their atoms' distances, and leave out bonds to metals.", "A label such as C1 counts that element's sites, in the structure's order.", "The formation energy is relative to graphite, H₂ molecules, O₂ molecules, N₂ molecules and orthorhombic S₈.", "Our list of phases has no other structure of this formula, so none was compared.", "In a crystal of molecules, the gap in r²SCAN+rVV10 was typically 35 to 45% narrower than by G₀W₀ in our tests."], "values": {"formation_energy_eV_per_atom": -0.204, "energy_above_hull_meV_per_atom": 206, "cohesive_energy_eV_per_atom": 4.69, "band_gap_eV": 2.69, "gap_is_direct": false, "least_direct_gap_eV": 2.76, "density_g_per_cm3": 1.67, "volume_Å3_per_atom": 9.66, "magnetic_order": "none", "covalent_groups_of_non_metals_per_formula_unit": {"C12H14N2O3S3": 1}, "dimensions_of_bonding": 0, "is_polar": false, "nearest_neighbours_Å": {"C–H": 1.09, "C–N": 1.31, "C–C": 1.36, "C–O": 1.38, "O–S": 1.43, "C–S": 1.73}, "neighbours": {"C1 and C11": "3 H at 1.09 Å and 1 S at 1.76 to 1.79 Å", "C2, C3, C8 and C12": "2 H at 1.09 to 1.10 Å (106 to 108° apart) and 2 C at 1.49 to 1.53 Å (C–C–C 110 to 111°)", "C4 and C6": "3 C at 1.36 to 1.50 Å", "C5": "1 N at 1.31 Å, 1 O at 1.38 Å and 1 C at 1.40 Å", "C7": "2 C at 1.36 and 1.49 Å (126° apart) and 1 S at 1.74 Å", "C9": "1 N at 1.33 Å, 1 C at 1.42 Å (N–C–C 126°) and 1 S at 1.73 Å", "C10": "2 N at 1.33 and 1.34 Å (126° apart) and 1 S at 1.75 Å", "H1, H2, H3, H4, H5, H6, H7, H8, H9, H10, H11, H12, H13 and H14": "1 C at 1.09 to 1.10 Å", "O1": "1 C at 1.38 Å and 1 S at 1.64 Å (C–O–S 121°)", "O2 and O3": "1 S at 1.43 Å", "N1 and N2": "2 C at 1.31 to 1.34 Å (114 to 117° apart)", "S1 and S2": "2 C at 1.73 to 1.79 Å (91 to 102° apart)", "S3": "3 O (2 at 1.43 and 1 at 1.64 Å, the nearest two 120° apart) and 1 C at 1.76 Å"}, "lowest_mixture_of_other_formulas": [{"formula": "C", "share_of_atoms": 0.353}, {"formula": "H2O", "space_group": "R-3", "share_of_atoms": 0.265, "formation_energy_eV_per_atom": -1.067, "structure_is_from": "the Materials Project"}, {"formula": "(NH4)2S5", "space_group": "P2_1/c", "share_of_atoms": 0.221, "formation_energy_eV_per_atom": -0.3, "structure_is_from": "the Materials Project"}, {"formula": "(NH4)2S", "space_group": "Fm-3m", "share_of_atoms": 0.162, "formation_energy_eV_per_atom": -0.377, "structure_is_from": "OQMD"}], "energy_above_that_mixture_meV_per_atom": 206}, "structure": {"cell": {"a": 7.255, "b": 9.469, "c": 10.527, "alpha": 73.58, "beta": 72.06, "gamma": 89.95}, "sites": [["C", "2i", 0.1472, 0.4406, 0.1351], ["C", "2i", 0.1856, 0.8638, 0.8606], ["C", "2i", 0.2253, 0.0086, 0.6113], ["C", "2i", 0.2311, 0.1447, 0.6563], ["C", "2i", 0.2361, 0.3612, 0.4373], ["C", "2i", 0.237, 0.2944, 0.5737], ["C", "2i", 0.2376, 0.1373, 0.7862], ["C", "2i", 0.2449, -0.0006, 0.8957], ["C", "2i", 0.2482, 0.3985, 0.6452], ["C", "2i", 0.2511, 0.5905, 0.4627], ["C", "2i", 0.2565, 0.8053, 0.2212], ["C", "2i", 0.2886, 0.8781, 0.7069], ["H", "2i", 0.0037, 0.3794, 0.1827], ["H", "2i", 0.0277, 0.8539, 0.8817], ["H", "2i", 0.0778, 0.9824, 0.6113], ["H", "2i", 0.1208, 0.7554, 0.2221], ["H", "2i", 0.1524, 0.5372, 0.1705], ["H", "2i", 0.1524, 0.0018, 0.9988], ["H", "2i", 0.1948, 0.4698, 0.0214], ["H", "2i", 0.2217, 0.7643, 0.9277], ["H", "2i", 0.2645, 0.7762, 0.6826], ["H", "2i", 0.2662, 0.9246, 0.175], ["H", "2i", 0.3189, 0.0299, 0.5033], ["H", "2i", 0.3808, 0.7594, 0.1628], ["H", "2i", 0.3935, 0.993, 0.9013], ["H", "2i", 0.4456, 0.8959, 0.6864], ["O", "2i", 0.2241, 0.2701, 0.3583], ["O", "2i", 0.3051, 0.1904, 0.1529], ["O", "2i", 0.5015, 0.4065, 0.1491], ["N", "2i", 0.2406, 0.5047, 0.3826], ["N", "2i", 0.2555, 0.5443, 0.5935], ["S", "2i", 0.2517, 0.3103, 0.8124], ["S", "2i", 0.2588, 0.7822, 0.3957], ["S", "2i", 0.3168, 0.3254, 0.1872]], "relaxed_in": "r²SCAN+rVV10", "before_relaxation": {"source": "a measured one from the Crystallography Open Database", "space_group": "P-1", "cell": {"a": 7.418, "b": 9.555, "c": 10.643, "alpha": 73.54, "beta": 71.71, "gamma": 89.41}, "sites": [["C", "2i", 0.1543, 0.4406, 0.1315], ["C", "2i", 0.1822, 0.8691, 0.8539], ["C", "2i", 0.2205, 0.0115, 0.6063], ["C", "2i", 0.2316, 0.147, 0.6502], ["C", "2i", 0.2341, 0.3633, 0.4341], ["C", "2i", 0.2371, 0.2967, 0.568], ["C", "2i", 0.241, 0.1402, 0.7774], ["C", "2i", 0.2468, 0.0023, 0.8867], ["C", "2i", 0.2491, 0.399, 0.6388], ["C", "2i", 0.2494, 0.5903, 0.4595], ["C", "2i", 0.2558, 0.8041, 0.22], ["C", "2i", 0.2794, 0.8801, 0.7012], ["H", "2i", 0.035, 0.39, 0.168], ["H", "2i", 0.049, 0.8645, 0.8706], ["H", "2i", 0.094, 0.9943, 0.6045], ["H", "2i", 0.139, 0.7658, 0.2197], ["H", "2i", 0.159, 0.5211, 0.1616], ["H", "2i", 0.1686, 0.0035, 0.9788], ["H", "2i", 0.196, 0.4639, 0.0353], ["H", "2i", 0.214, 0.7806, 0.9153], ["H", "2i", 0.253, 0.793, 0.6804], ["H", "2i", 0.262, 0.9009, 0.1811], ["H", "2i", 0.302, 0.025, 0.5161], ["H", "2i", 0.368, 0.7669, 0.1675], ["H", "2i", 0.38, 0.9918, 0.8893], ["H", "2i", 0.419, 0.8924, 0.6801], ["O", "2i", 0.2205, 0.2725, 0.3554], ["O", "2i", 0.3049, 0.1906, 0.1548], ["O", "2i", 0.4959, 0.4016, 0.1522], ["N", "2i", 0.2379, 0.506, 0.3791], ["N", "2i", 0.2558, 0.5444, 0.5884], ["S", "2i", 0.2556, 0.3115, 0.8039], ["S", "2i", 0.2575, 0.781, 0.3929], ["S", "2i", 0.3155, 0.3241, 0.1881]]}}, "measured": ["Measured at 123 K: a = 7.418 Å, b = 9.555 Å, c = 10.643 Å, α = 73.54°, β = 71.71° and γ = 89.41° (Journal of Organic Chemistry, 2013; COD 4028577). The relaxed volume is 4.0% smaller. In the measured cell, the relaxed fractional coordinates put every atom but H within 0.11 Å of its measured place, and every H within 0.24 Å. A measured place of H is often rough, above all where it was found with X-rays, which hardly see H and put it too near the atom that it is bonded to."], "notes_on_the_results": {"notes": ["DFT reaches this structure both by itself and after a learned potential has taken the relaxation's first steps. No distortion of lower symmetry was looked for, except any that an order of spins or orbitals brings, so the crystal may be unstable against one.", "The strongest bonds, judged by their lengths, form separate C₁₂H₁₄O₃N₂S₃ groups, and the shortest contact between those is H–H at 2.12 Å. Between atoms other than H it is O–O at 3.14 Å.", "No moments survive from a start with parallel spins.", "The band gap is indirect, from the zone-boundary point k = (0.5, −0.5, 0) to the zone-boundary point k = (0.5, 0, 0). The least direct gap lies at the zone-boundary point k = (0.5, 0.5, 0.5). Here k is in the reciprocal axes of the conventional cell."]}, "run_times": {"relaxation_and_ground_state": ["The learned potential PET-MAD, first guess at the structure, which DFT may not use (68 atoms): 53 s on 4 vCPUs (AMD EPYC).", "r²SCAN+rVV10 single point, 2 runs (68 atoms, 18 k-points, spin-polarised): 36 to 42 s each on 16 vCPUs (Intel Xeon).", "r²SCAN+rVV10 relaxation, 5 runs (68 atoms): from 26 s (16 k-points, 2 steps) to 95 s (18 k-points, 14 steps) on 16 vCPUs (Intel Xeon), summing to 4.4 min.", "r²SCAN+rVV10 single point with band energies, 3 runs (68 atoms, 16 k-points): from 25 s (bands at 15 k-points) to 56 s (bands at 66 k-points) on 16 vCPUs (Intel Xeon), summing to 2.0 min.", "Together these used 2.1 vCPU-hours."]}}